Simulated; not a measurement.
{"formula": "Pd3Pt2Cu6", "space_group": "R-3m", "property": "Bader charges", "method": {"name": "r²SCAN, with Bader's analysis of the density", "program": "our DFT code", "known_error": "In our tests on over 100 crystals, our DFT code's and VASP's mean charges of an element differed by 0.01 e in the median, and by about 0.3 e at most, in perchlorates, where our DFT code's match a calculation with all the electrons."}, "notes": ["Sites are numbered by element in the order of the structure's list, and are given only where an element's atoms differ by 0.05 e or more.", "A Bader charge is not an oxidation state: in a salt it's usually smaller, and in an alloy it also counts how the atoms share the space.", "Our own script averages the atoms' charges, and gives any maximum of the density on a bond between two like atoms of a non-metal or metalloid to those atoms.", "Electrons between the atoms, as in an electride, count as an atom's unless the density has a maximum there.", "The values leave out spin–orbit coupling."], "values": {"mean_charges_e": {"Pd": -0.22, "Pt": -0.33, "Cu": 0.22}, "charges_of_unlike_sites_e": {"Cu1": 0.27, "Cu2": 0.17, "Cu3": 0.21}, "mean_basin_volumes_Å3": {"Pd": 15.1, "Pt": 16.2, "Cu": 11.4}}, "structure": {"cell": {"a": 2.7, "c": 69.597}, "sites": [["Pd", "3a", 0, 0, 0], ["Pd", "6c", 0, 0, 0.2726], ["Pt", "6c", 0, 0, 0.4552], ["Cu", "6c", 0, 0, 0.091], ["Cu", "6c", 0, 0, 0.1806], ["Cu", "6c", 0, 0, 0.3637]], "relaxed_in": "r²SCAN", "starting_structure": "a calculated one from the Alexandria database"}, "ground_state": {"method": "r²SCAN", "program": "our DFT code", "energy_above_hull_meV_per_atom": 37, "magnetic_order": "none"}, "run_times": {"this_property": ["Our DFT code, r²SCAN single point with Bader charges (11 atoms, 784 k-points): 37 s on 4 vCPUs (AMD EPYC)."]}}